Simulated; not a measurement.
{"formula": "Ac2PH2I", "space_group": "P-3m1", "property": "Bader charges", "method": {"name": "r²SCAN, with Bader's analysis of the density", "program": "our DFT code", "known_error": "In our tests on over 100 crystals, our DFT code's and VASP's mean charges of an element differed by 0.01 e in the median, and by about 0.3 e at most, in perchlorates, where our DFT code's match a calculation with all the electrons."}, "notes": ["A Bader charge is not an oxidation state: in a salt it's usually smaller, and in an alloy it also counts how the atoms share the space.", "Our own script averages the atoms' charges, and gives any maximum of the density on a bond between two like atoms of a non-metal or metalloid to those atoms.", "The values leave out spin–orbit coupling.", "The remaining notes are on the crystal's structure and ground state.", "The gap in r²SCAN is typically 20 to 30% too narrow, by our tests."], "structure": {"cell": {"a": 4.328, "c": 8.927}, "sites": [["Ac", "2d", "1/3", "2/3", 0.2062], ["P", "1a", 0, 0, 0], ["H", "2d", "1/3", "2/3", 0.7575], ["I", "1b", 0, 0, 0.5]], "relaxed_in": "r²SCAN", "starting_structure": "a calculated one from the Alexandria database"}, "values": {"mean_charges_e": {"Ac": 1.94, "P": -1.77, "H": -0.69, "I": -0.74}, "mean_basin_volumes_Å3": {"Ac": 25.0, "P": 31.7, "H": 10.3, "I": 42.4}}, "ground_state": {"method": "r²SCAN", "program": "our DFT code", "energy_above_hull_meV_per_atom": 0, "magnetic_order": "none"}, "run_times": {"this_property": ["Our DFT code, r²SCAN single point with Bader charges (6 atoms, 375 k-points): 21 s on 4 vCPUs (Intel Xeon)."]}}